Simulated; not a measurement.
{"formula": "V5S8", "space_group": "C2/m", "property": "thermal expansion", "method": {"name": "the quasi-harmonic approximation to first order (Grüneisen's relation), by finite displacements in r²SCAN", "program": "The DFT code for the forces and stresses, with our own scripts for the phonons and their sums", "known_error": "In our test of r²SCAN on 31 insulators without moments, mostly simple and all bonded in three dimensions, the mean coefficient near 300 K was typically 9% from the measured one, and nine in ten were within 20%, while the seven whose axes were compared, all uniaxial, were typically 1 × 10⁻⁶/K off along an axis and 4 at worst, which a crystal that expands more may exceed."}, "notes": ["The phonons are frozen waves at 2 special wavevectors, in supercells of up to 52 atoms, with the crystal pulled and pushed by up to 0.8%.", "The modes and the stiffness are kept as at 0 K, so above 300 K a real crystal's coefficient usually rises further than these do.", "The full quasi-harmonic approximation, which lets the crystal soften as it swells and here, as a simplification, takes each frequency as a straight line in the strain, is no surer than the first order.", "The listed modes are at the volume of 0 K, and their Grüneisen parameters are for pressure from all sides. A single mode's is less sure than a group's, above all at a low frequency.", "Left out are defects, melting and other changes of phase, and any anharmonicity beyond the modes' shift with strain.", "The spins are held in their order of 0 K at every temperature, so the change of volume as that order is lost, as in Invar, is left out too, as is their heat capacity.", "Heat's excitation of an ion's low-lying d or f levels isn't calculated, so where such levels are unequally filled the axes can be far off.", "A mean coefficient is over the directions, and at one temperature unless a range is named. The bulk moduli are Reuss's bound. Those at 0 and 300 K are the static lattice's at those temperatures' volumes, so they have only the softening that comes from swelling. The modes are grouped by frequency, and their Grüneisen parameters are weighted by heat capacity. Those, the thermal pressures and any compliances are at the volume of 0 K with zero-point motion, and the mean coefficient is the thermal pressure over three times the modulus there.", "Wavevectors q are in the reciprocal axes of the conventional cell.", "The remaining notes are on the crystal's structure and ground state.", "r²SCAN can choose the wrong magnetic order, or give one to a crystal that really has none."], "caution": "Some of these results are doubtful; see the notes after them.", "structure": {"cell": {"a": 11.394, "b": 6.846, "c": 8.06, "beta": 134.03}, "sites": [["V", "2a", 0, 0, 0], ["V", "4h", 0, 0.2804, 0.5], ["V", "4i", 0.2776, 0, 0.0348], ["S", "4i", 0.0143, 0, 0.3187], ["S", "4i", 0.4437, 0, 0.6578], ["S", "8j", 0.2101, 0.2457, 0.1675]], "relaxed_in": "r²SCAN", "starting_structure": "a calculated one from the Materials Project"}, "values": {"mean_linear_expansion_at_300_K_1e-6_per_K": 10.7, "expansion_by_axis_at_300_K_1e-6_per_K": {"a": 8.4, "b": 9.5, "c": 11.3}, "principal_expansions_at_300_K_1e-6_per_K": [8.4, 9.5, 14.2], "mean_linear_expansion_by_temperature_1e-6_per_K": {"100 K": 4.9, "200 K": 9.2, "300 K": 10.7, "400 K": 11.3, "500 K": 11.6, "700 K": 11.9, "1000 K": 12.1, "1300 K": null}, "mean_linear_expansion_from_300_to_1000_K_1e-6_per_K": 11.7, "fully_quasi_harmonic_expansion_at_300_K_1e-6_per_K": 11.1, "mean_gruneisen_parameter_at_300_K": 1.03, "mean_frequency_by_third_of_the_modes_cm-1": {"lowest": 144, "middle": 261, "highest": 338}, "gruneisen_parameter_by_third_of_the_modes": {"lowest": 1.0, "middle": 1.1, "highest": 1.1}, "part_of_mean_expansion_by_third_of_the_modes_1e-6_per_K": {"lowest": 3.7, "middle": 3.7, "highest": 3.3}, "thermal_pressure_at_300_K_MPa_per_K": 2.2, "zero_point_swelling_percent_of_volume": 0.65, "volume_at_300_K_Å3_per_atom": 17.6, "density_at_300_K_g_per_cm3": 3.71, "static_bulk_modulus_GPa": 69, "bulk_modulus_at_0_K_GPa": 68, "bulk_modulus_at_300_K_GPa": 66, "heat_capacity_at_constant_pressure_at_300_K_J_per_K_mol_atoms": 22.3, "specific_heat_at_300_K_J_per_g_K": 0.568, "electrons_part_of_heat_capacity_J_per_K_mol_atoms": 0.2, "calculated_wavevectors": [{"at": "q = (1/4, 1/4, 1/4)", "percent_of_zone": 50.0, "modes_as_cm-1_and_gruneisen_parameter": [[84, 0.9], [96, 1.0], [116, 0.9], [129, 1.0], [135, 1.2], [140, 0.7], [149, 1.0], [160, 1.1], [171, 1.04], [174, 0.98], [182, 1.11], [190, 0.9], [200, 1.54], [208, 1.08], [230, 1.34], [241, 0.86], [244, 1.26], [255, 0.84], [257, 0.91], [267, 0.86], [270, 1.12], [271, 1.03], [283, 0.87], [288, 1.13], [292, 1.27], [296, 1.26], [300, 1.22], [306, 0.85], [311, 1.03], [319, 1.05], [322, 0.98], [325, 1.47], [327, 1.08], [333, 1.16], [336, 1.46], [343, 0.87], [346, 1.27], [398, 0.57], [415, 0.59]]}, {"at": "q = (1/4, 1/4, −1/4)", "percent_of_zone": 50.0, "modes_as_cm-1_and_gruneisen_parameter": [[47, 0.5], [54, 0.5], [92, 1.5], [130, 0.7], [132, 0.7], [144, 0.9], [152, 0.6], [154, 1.4], [161, 1.3], [169, 1.1], [188, 1.05], [198, 1.26], [210, 1.16], [216, 0.83], [224, 1.41], [242, 0.99], [249, 0.87], [254, 1.02], [257, 1.14], [263, 1.04], [268, 1.26], [271, 0.85], [273, 1.14], [279, 0.84], [286, 1.24], [295, 1.35], [300, 1.19], [305, 1.1], [316, 1.11], [321, 0.86], [325, 1.08], [327, 1.04], [332, 1.36], [337, 1.29], [340, 1.25], [340, 0.85], [343, 1.28], [401, 0.56], [421, 0.57]]}]}, "measured": ["Measured: density 3.9 g/cm³ (single crystal, F2/m setting, measured density)."], "ground_state": {"method": "r²SCAN", "program": "dft", "energy_above_hull_meV_per_atom": 0, "magnetic_order": "antiferromagnetic"}, "notes_on_the_results": {"notes": ["As a check, a set that samples the zone more coarsely (one special wavevector, in a supercell of 26 atoms) gives a mean coefficient of 10.3 × 10⁻⁶/K and a mean Grüneisen parameter of 1.00, both at 300 K. In one direction the two sets' coefficients differ by up to 1.1 × 10⁻⁶/K. Both sets were chosen by the learned potential PET-OMat, which gives 16.7 × 10⁻⁶/K for the mean coefficient at 300 K, on a structure that the potential relaxed and DFT didn't.", "By 1300 K its length in one direction has changed by over 1.7%, beyond which this first-order theory isn't trusted. At face value, and if the crystal stays solid, its mean coefficient is 12.2 × 10⁻⁶/K at 1300 K, which isn't counted as a result.", "In the coarser set of wavevectors, the Grüneisen parameters of the groups of modes differ by up to 0.10, and their mean frequencies by up to 1%.", "No mode at these wavevectors has a negative Grüneisen parameter.", "In so low a symmetry the expansion's principal directions needn't be the cell's axes. That of the lowest coefficient lies at 1° to a, 90° to b and 45° to c, and that of the highest at 89° to a, 90° to b and 45° to c. At the rate that holds at 300 K, β changes by −0.17° for each 1000 K.", "In DFT the crystal has no imaginary mode at the wavevectors that were calculated for these numbers, near the volume that zero-point motion gives it. The electrons are smeared by 0.25 eV, which can hide an instability that comes from states near the Fermi level. The crystal is stable throughout the zone in the learned potential PET-OMat, on a structure that the potential relaxed and DFT didn't.", "A separate calculation of its harmonic spectrum, by frozen waves, found no imaginary mode at its own wavevectors.", "The remaining notes are on the crystal's structure and ground state.", "Only estimates put some other structures of this formula higher, so one may still be lower. They rest partly on a stored DFT result in the DFT code's r²SCAN+rVV10, shifted by a fit to the scale of the DFT code's r²SCAN, and partly on a structure that a learned potential relaxed, and DFT didn't.", "In its magnetic order, a distortion strains the crystal by up to 0.9% and shifts atoms by up to 0.07 Å, which is averaged out in the structure that is given.", "Calculated moments can open a gap as narrow as this crystal's in one that is really a metal, as r²SCAN's do in TaSe₂, though a real gap may also be wider."]}, "run_times": {"this_property": ["The learned potential PET-OMat, relaxation, and quasi-harmonic phonons in supercells (13-atom unit cell): 2.0 min on 4 vCPUs (Intel Xeon).", "r²SCAN single point, 560 runs (spin-polarised): from 33 s (26 atoms, 100 k-points) to 4.7 min (52 atoms, 36 k-points) on 16 vCPUs, summing to 17 h.", "Together these used 274 vCPU-hours."]}}